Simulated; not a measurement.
{"formula": "Co2MnSe4", "space_group": "C2/m", "property": "lattice thermal conductivity", "of": {"temperature_K": 600}, "method": {"name": "the phonons' Boltzmann equation with three-phonon, four-phonon and isotope scattering but none by electrons or spins, and wave-like tunnelling between branches, on forces from r²SCAN", "program": "The DFT code, phono3py 4.13 and FourPhonon 1.3, with our own scripts for the force constants", "known_error": "In our test on six metals, against the lattice's part in published calculations that have the electrons' scattering, three came within 15% and three were about 2 to 4 times too high, and four carbides and nitrides that we checked for their high values were 4 to 9 times too high."}, "notes": ["The crystal is taken as perfectly ordered, and any mixing of its elements on one kind of site, as in a solid solution, would usually lower the conductivity, and greatly if their masses differ widely.", "The conductivity is a mean over directions, for the perfect lattice as it is at 0 K, whether or not that survives to this temperature.", "The force constants were fitted to the forces in 206 randomly displaced supercells, without the long-range forces of Born charges, which need a gap.", "The forces are those of the ferromagnetic state that was calculated, at 0 K. Heat that the spins carry is left out, and so is their scattering of phonons. That scattering would lower the lattice's part, above all where the spins are disordered.", "In r²SCAN the crystal has no gap, or one of under 0.1 eV. Heat that electrons carry, which is most of a good metal's, is left out, and so is their scattering of phonons. In our test, InAs, InSb and black phosphorus, whose calculated gaps are under 0.1 eV, came within 13% of their measured conductivities. Cu, TiC and θ-TaN came within 15% of the lattice's part in published calculations that have that scattering, but W was 4 times as high. Al was about 2 to 3.5 times as high as published even without it. TiN, HfN, TaC and NbC, which were checked for their high values, were 4 to 9 times as high as published lattice parts.", "The strongest bonds set the cubic forces' share, which says little of a loosely held atom.", "The carriers' medians are weighted by the heat that each mode carries, and that of the free path needn't be the product of the other two. These medians follow whichever modes still carry the heat, so more scattering can raise them.", "The carriers' speed along a direction is only its part that way, and the figures that name no direction are of the mean.", "Branches are counted from the lowest at each wavevector.", "The phonons' mesh has 1,530 wavevectors, and a listed mode's share of the heat is that of all its equivalent wavevectors together. The modes nearest Γ also stand for the longer waves that the mesh misses, so their shares, and those of the lowest frequencies, depend on the mesh.", "Tunnelling between branches is in the conductivity, and is left out of the shares of the heat and of the medians.", "An element's sites are numbered in the order in which the structure lists them.", "The heat capacity and the diffusivity too are the vibrations' alone.", "The supercells' electrons are smeared by 0.2 eV, which weakens any anomaly that comes from the Fermi surface.", "Wavevectors q are in the reciprocal axes of the conventional cell.", "The remaining notes are on the crystal's structure and ground state.", "Without a U, r²SCAN can turn an insulating sulfide or selenide with moments into a metal, as r²SCAN did GaV₄S₈ in our tests, though most such metals had no gap in HSE06 either.", "r²SCAN can give a metal moments that are too large, or that the real one lacks, and can choose the wrong order."], "values": {"conductivity_W_per_m_K": 2.0, "conductivity_by_axis_W_per_m_K": {"a": 1.4, "b": 2.9, "c": 2.1}, "principal_conductivities_W_per_m_K": [1.2, 2.1, 2.9], "isotopically_pure_conductivity_W_per_m_K": 2.1, "conductivity_in_100_nm_grains_W_per_m_K": 1.8, "conductivity_by_axis_within_one_100_nm_grain_W_per_m_K": {"a": 1.3, "b": 2.5, "c": 1.8}, "frequency_below_which_heat_is_carried_in_100_nm_grains_cm-1": {"50%": 73, "90%": 146}, "percent_of_heat_by_the_lowest_three_branches_in_100_nm_grains": 71, "lattice_thermal_diffusivity_mm2_per_s": 0.91, "isochoric_heat_capacity_MJ_per_m3_K": 2.25, "heat_carriers": {"median_free_path_nm": 6.7, "median_speed_km_per_s": 2.2, "median_lifetime_ps": 3.0, "percent_of_heat_capacity_that_carries_half_the_heat": 2.5}, "heat_carriers_along_the_best_direction": {"median_speed_km_per_s": 1.8, "median_lifetime_ps": 2.9, "percent_of_heat_capacity_that_carries_half_the_heat": 2.0}, "heat_carriers_along_the_worst_direction": {"median_speed_km_per_s": 1.1, "median_lifetime_ps": 3.1, "percent_of_heat_capacity_that_carries_half_the_heat": 1.4}, "frequency_below_which_heat_is_carried_cm-1": {"50%": 66, "90%": 139}, "percent_of_heat_by_frequency_cm-1": {"0 to 20": 7, "20 to 40": 19, "40 to 60": 18, "60 to 80": 18, "80 to 100": 16, "100 to 120": 7, "120 to 140": 6, "140 to 160": 4, "160 to 180": 3, "over 180": 3}, "percent_of_heat_by_branch": {"1": 21, "2": 24, "3": 29, "4": 6, "5": 4, "6": 3, "7 to 21": 13}, "modes_that_carry_the_most_heat": [{"branch": 3, "at": "q = (0, 1/17, 0)", "equivalent_wavevectors": 2, "frequency_cm-1": 27, "speed_km_per_s": 4.9, "lifetime_ps": 27, "percent_of_heat": 2.6}, {"branch": 3, "at": "q = (1/5, 1/17, −1/9)", "equivalent_wavevectors": 4, "frequency_cm-1": 41, "speed_km_per_s": 4.8, "lifetime_ps": 11, "percent_of_heat": 1.9}, {"branch": 3, "at": "q = (0, 1/17, 1/9)", "equivalent_wavevectors": 4, "frequency_cm-1": 40, "speed_km_per_s": 4.5, "lifetime_ps": 8.9, "percent_of_heat": 1.4}, {"branch": 3, "at": "q = (1/5, 0, −1/9)", "equivalent_wavevectors": 2, "frequency_cm-1": 30, "speed_km_per_s": 4.6, "lifetime_ps": 14, "percent_of_heat": 1.3}, {"branch": 3, "at": "q = (0, 0, 1/9)", "equivalent_wavevectors": 2, "frequency_cm-1": 31, "speed_km_per_s": 4.5, "lifetime_ps": 14, "percent_of_heat": 1.3}, {"branch": 3, "at": "q = (1/5, 0, 0)", "equivalent_wavevectors": 2, "frequency_cm-1": 20, "speed_km_per_s": 3.3, "lifetime_ps": 26, "percent_of_heat": 1.2}, {"branch": 3, "at": "q = (1/5, 1/17, 0)", "equivalent_wavevectors": 4, "frequency_cm-1": 34, "speed_km_per_s": 4.4, "lifetime_ps": 6.6, "percent_of_heat": 0.9}, {"branch": 1, "at": "q = (1/5, 1/17, 0)", "equivalent_wavevectors": 4, "frequency_cm-1": 17, "speed_km_per_s": 2.0, "lifetime_ps": 31, "percent_of_heat": 0.9}], "heat_capacity_weighted_anharmonic_linewidth_percent_of_frequency": 3.4, "cubic_forces_at_classical_thermal_displacements_percent_of_harmonic": 27, "four_phonon_percent_of_heat_carrying_phonons_scattering": 11, "tunnelling_percent_of_conductivity": 10}, "structure": {"cell": {"a": 12.826, "b": 3.611, "c": 6.245, "beta": 118.58}, "sites": [["Co", "4i", 0.2524, 0, 0.2423], ["Mn", "2a", 0, 0, 0], ["Se", "4i", 0.1407, 0, 0.8073], ["Se", "4i", 0.3599, 0, 0.6886]], "relaxed_in": "r²SCAN", "starting_structure": "a calculated one from the Alexandria database"}, "ground_state": {"method": "r²SCAN", "program": "dft", "energy_above_hull_meV_per_atom": 46, "magnetic_order": "ferromagnetic"}, "notes_on_the_results": {"notes": ["The direction of the lowest principal value lies 4° from the normal to b and c.", "The conductivity would be 13% higher without four-phonon scattering, and 1% lower in the relaxation-time approximation.", "Our own correction for the longest sound waves, which phono3py's mesh samples poorly, gives 7% of the conductivity.", "The grains' walls are taken to scatter every phonon. The conductivity in grains includes 0.21 W/(m K) of tunnelling, which was calculated again with the walls' scattering added to the modes' widths. The values by axis within one grain include tunnelling.", "Tunnelling isn't calculated again for the mean values without four-phonon scattering and with one isotope of each element, but is held at 0.20 W/(m K).", "By the fitted force constants, the lowest optical mode at Γ is 105 cm⁻¹, moving the atoms mostly along a, with 79% of its kinetic energy on Se (50% on Se2 and 29% on Se1) and 21% on Co; and the lowest mode of the waves that double the cell, at q = (0, 0, 1/2), is 42 cm⁻¹, with 69% of its kinetic energy on Se (51% on Se1 and 18% on Se2) and 24% on Co. A mode can be low because its atoms are heavy, so these shares needn't show which atom is held most loosely.", "A separate calculation of its harmonic spectrum, by frozen waves, found no imaginary mode at its own wavevectors."]}, "run_times": {"this_property": ["Drawing of randomly displaced supercells: 2 s on 4 vCPUs (AMD EPYC).", "r²SCAN single point, 210 runs (spin-polarised): from 19 s (21 atoms, 48 k-points) to 3.4 min (35 atoms, 42 k-points) on 16 vCPUs, summing to 4.6 h.", "phono3py and FourPhonon, phonon Boltzmann transport with three-phonon scattering and randomly sampled four-phonon processes, after a fit of force constants to given forces (7 atoms, 1,530 three-phonon q-points): 6.1 min on 16 vCPUs (AMD EPYC).", "Together these used 74 vCPU-hours."]}}